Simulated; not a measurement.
{"formula": "Hg2Ge2As3P", "space_group": "C2", "property": "a calculation that gave no result", "of": {"calculation": "the study of a defect", "settings": {"put": "vacancy", "on": "As", "light": true}}, "method": {"name": "the study of a defect, for the crystal as relaxed in r²SCAN+rVV10", "program": "dft"}, "caution": "The crystal's structure or ground state is in some doubt; see the notes after the results.", "structure": {"cell": {"a": 12.597, "b": 5.904, "c": 5.866, "beta": 117.13}, "sites": [["Hg", "4c", 0.1197, 0, 0.8523], ["Ge", "4c", 0.1238, 0.5125, 0.3762], ["As", "2a", 0, 0.2838, 0], ["As", "4c", 0.2516, 0.2648, 0.7274], ["P", "2b", 0, 0.7226, 0.5]], "relaxed_in": "r²SCAN+rVV10", "starting_structure": "a calculated one from the Open Quantum Materials Database"}, "ground_state": {"method": "r²SCAN+rVV10", "program": "dft", "energy_above_hull_meV_per_atom": 44, "magnetic_order": "none"}, "notes_on_the_results": {"notes": ["The crystal has no gap in HSE06, so its defects have no levels.", "The remaining notes are on the crystal's structure and ground state.", "The ground state's bands, in r²SCAN+rVV10, touch or overlap only slightly, and that functional can close a real gap."]}, "run_times": {"this_calculation": ["r²SCAN single point, 2 runs (8 atoms): 6 s (48 k-points) and 15 s (200 k-points) on 4 vCPUs (AMD EPYC).", "r²SCAN single point with band energies, 2 runs (8 atoms, 135 k-points): 12 s (bands at 173 k-points) and 45 s (bands at 1,058 k-points) on 16 vCPUs (AMD EPYC).", "r²SCAN single point with band energies, 3 runs (8 atoms, 135 k-points): from 17 s (bands at 16 k-points) to 21 s (bands at 26 k-points) on 4 vCPUs (AMD EPYC), summing to 57 s.", "HSE06 single point with band energies (8 atoms, 75 k-points, bands at 2 k-points): 2.5 min on 16 vCPUs (Intel Xeon).", "Together these used 60 vCPU-minutes."]}}